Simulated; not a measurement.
{"formula": "Na(H2SO4)3(HSO4)", "space_group": "P1", "property": "spin–orbit splittings at the band edges", "method": {"name": "r²SCAN with spin–orbit coupling", "program": "dft", "known_error": "In our tests on 11 semiconductors with no atom heavier than tellurium, r²SCAN's split-off energies were typically 5% under the measured ones (in Carrier and Wei, arXiv:cond-mat/0403409), while its gaps are usually too narrow, and its spin splittings have had only one test against measurement (Sakano et al., arXiv:1205.3005)."}, "notes": ["The bands, and so the gap, were made self-consistent with spin–orbit coupling, with no atom moved.", "Coordinates of k are in the reciprocal axes of the conventional cell.", "The remaining notes are on the crystal's structure and ground state.", "The gap in r²SCAN+rVV10 is typically 20 to 30% too narrow, by our tests."], "structure": {"cell": {"a": 5.088, "b": 7.345, "c": 8.357, "alpha": 81.47, "beta": 84.16, "gamma": 78.9}, "sites": [["Na", "1a", -0.0113, 0.0014, -0.0006], ["H", "1a", 0.07, 0.4837, 0.8181], ["H", "1a", 0.3256, 0.5546, 0.3388], ["H", "1a", 0.4074, 0.9518, 0.705], ["H", "1a", 0.566, 0.0607, 0.2837], ["H", "1a", 0.642, 0.4438, 0.6444], ["H", "1a", 0.9058, 0.5136, 0.1788], ["H", "1a", 0.9801, 0.9833, 0.4976], ["S", "1a", 0.1817, 0.2216, 0.3306], ["S", "1a", 0.4306, 0.2815, 0.8229], ["S", "1a", 0.5476, 0.7192, 0.1667], ["S", "1a", 0.7884, 0.7816, 0.6662], ["O", "1a", 0.1043, 0.1412, 0.1995], ["O", "1a", 0.0719, 0.1458, 0.4909], ["O", "1a", 0.1186, 0.4279, 0.3112], ["O", "1a", 0.2238, 0.4407, 0.8883], ["O", "1a", 0.2981, 0.1276, 0.8098], ["O", "1a", 0.3332, 0.755, 0.0622], ["O", "1a", 0.455, 0.6427, 0.3414], ["O", "1a", 0.4946, 0.1783, 0.3313], ["O", "1a", 0.4803, 0.8333, 0.6572], ["O", "1a", 0.513, 0.3565, 0.6457], ["O", "1a", 0.651, 0.2483, 0.9223], ["O", "1a", 0.6784, 0.8725, 0.1844], ["O", "1a", 0.7572, 0.5606, 0.1034], ["O", "1a", 0.8469, 0.5776, 0.6828], ["O", "1a", 0.9107, 0.8518, 0.502], ["O", "1a", 0.87, 0.8656, 0.7927]], "relaxed_in": "r²SCAN+rVV10", "starting_structure": "a guess, made by putting other elements into another crystal's structure, and relaxing or resizing it with learned potentials"}, "values": {"r²SCAN_gap_without_the_coupling_eV": 6.73, "r²SCAN_gap_with_the_coupling_eV": 6.73, "valence_top_at": "near k = (0.21, −0.29, 0)", "conduction_bottom_at": "Γ", "valence_spin_splitting_meV": 1, "conduction_spin_splitting_meV": 0, "conduction_spin_splitting_coefficient_α_eV_Å": "under 0.05"}, "ground_state": {"method": "r²SCAN+rVV10", "program": "dft", "energy_above_hull_meV_per_atom": 0, "magnetic_order": "none"}, "notes_on_the_results": {"notes": ["Without the coupling, neither edge is a threefold level that lies clear of the other bands, so no split-off energy is given.", "Spins at the valence edge: the band's two branches lie within 1 meV of each other. The edge is a valley away from the k-points at which time reversal makes them meet, so it has no linear coefficient.", "Spins at the conduction edge: the band's two branches lie within 1 meV of each other. Near Γ they have no splitting that is linear in k, or one with a coefficient under 0.05 eV Å."]}, "run_times": {"this_property": ["r²SCAN single point (28 atoms, 30 k-points): 18 s on 4 vCPUs (AMD EPYC).", "r²SCAN single point (28 atoms, 144 k-points): 18 s on 16 vCPUs (AMD EPYC).", "r²SCAN single point with band energies, 2 runs (28 atoms, 30 k-points): 8 s (bands at 22 k-points) and 48 s (bands at 129 k-points) on 16 vCPUs.", "r²SCAN+SOC single point with band energies (28 atoms, 30 k-points, with a search for the band edges over many further k-points): 95 s on 16 vCPUs (AMD EPYC).", "Together these used 46 vCPU-minutes."]}}